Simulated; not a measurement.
{"formula": "Ca3CuRhO6", "space_group": "C2/c", "property": "effective masses", "method": {"name": "r²SCAN without spin–orbit coupling or phonons, as the bare bands' conductivity masses, averaged over each edge's carriers at 300 K", "program": "The DFT code and BoltzTraP2 26.3.1", "known_error": "We have no test on magnets or on bands as narrow as its electrons' and holes', whose masses depend strongly on the functional, and whose real carriers often hop as small polarons."}, "notes": ["A carrier's mass is the harmonic mean over directions.", "The distance to the next band is the least at one k-point, among the states within 0.1 eV of the edge.", "A density-of-states mass is that of one band with both spins which would hold as many carriers.", "The moments are held in their order, which a real crystal may have lost at 300 K. Another order, even of nearly the same energy, can halve or double a heavy mass.", "Coordinates of k are in the reciprocal axes of the conventional cell.", "The remaining notes are on the crystal's structure and ground state.", "r²SCAN binds monovalent Cu in oxides too weakly against divalent Cu and the metal, by about 0.1 eV for each Cu atom in our test against measurement. So it makes Cu₂O unstable against CuO and Cu, though the real one is stable.", "r²SCAN can choose the wrong magnetic order, or give one to a crystal that really has none."], "caution": "Some of these results are doubtful; see the notes after them.", "values": {"electron_mass_mₑ": 8.4, "electron_masses_by_direction_mₑ": {"at 36° from the normal to the bc plane": 5.6, "along b": 10, "at 36° from c": 12}, "electron_density_of_states_mass_mₑ": 6.6, "effective_density_of_conduction_states_at_300_K_per_cm3": 4.2e+20, "conduction_bottom_at": "near k = (0.17, 0.03, 0.31)", "distance_to_the_next_conduction_band_of_its_spin_eV": 0.0, "distance_to_the_conduction_bottom_of_the_other_spin_eV": 0.74, "hole_mass_mₑ": 4.8, "hole_masses_by_direction_mₑ": {"at 42° from the normal to the bc plane": 3.6, "along b": 3.9, "at 42° from c": 11}, "hole_density_of_states_mass_mₑ": 4.0, "effective_density_of_valence_states_at_300_K_per_cm3": 2e+20, "valence_top_at": "zone-boundary point k = (0, 1, 0)", "distance_to_the_next_valence_band_of_its_spin_eV": 0.0, "distance_to_the_valence_top_of_the_other_spin_eV": 0.14}, "structure": {"cell": {"a": 8.927, "b": 9.236, "c": 6.451, "beta": 90.76}, "sites": [["Ca", "4e", 0, 0.1015, 0.25], ["Ca", "8f", 0.1891, 0.4242, 0.3769], ["Cu", "4e", 0, 0.688, 0.25], ["Rh", "4c", 0.25, 0.25, 0], ["O", "8f", 0.0538, 0.3461, 0.0433], ["O", "8f", 0.142, 0.0686, 0.9337], ["O", "8f", 0.2153, 0.3171, 0.7051]], "relaxed_in": "r²SCAN", "starting_structure": "a measured one from the Crystallography Open Database"}, "ground_state": {"method": "r²SCAN", "program": "dft", "energy_above_hull_meV_per_atom": 20, "magnetic_order": "ferrimagnetic"}, "notes_on_the_results": {"notes": ["HSE06 puts the conduction bottom at Γ, so the electrons' masses may differ from these.", "The gap of these bands, 0.20 eV, is well under HSE06's, 1.47, but HSE06 can overstate the gaps of such compounds, so either may be the nearer.", "The real crystal may be a metal, without these band edges.", "The remaining notes are on the crystal's structure and ground state.", "Without a U, the gap in r²SCAN of a compound with moments on an open d shell can be several times too narrow.", "The ground state leaves out spin–orbit coupling, which is strong on Rh, and can change or remove the moments, and with them the order and any gap."]}, "run_times": {"this_property": ["r²SCAN single point with band energies, 7 runs (22 atoms, 144 k-points, spin-polarised): from 21 s (bands at 1 k-point) to 72 s (bands at 320 k-points) on 16 vCPUs (AMD EPYC), summing to 5.8 min.", "BoltzTraP2, band interpolation and Boltzmann transport (22 atoms, 9 bands, 674 irreducible k-points): 41 s on 4 vCPUs (AMD EPYC).", "Together these used 96 vCPU-minutes."]}}